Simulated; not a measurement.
{"formula": "PdCuAu2", "space_group": "Fm-3m", "property": "orbital make-up of the electronic states", "method": {"name": "r²SCAN, with Löwdin's projections of the states", "program": "our DFT code", "known_error": "In our tests on 61 crystals, our DFT code and VASP agreed within 0.05 eV on a centre and 1 point on a share nine times in ten, but another choice of orbitals often changes a share by 10 to 60% of itself, and typically moves a centre by 0.1 eV, or by 0.3 for an early metal's d and 0.7 for a metal's p."}, "notes": ["Our DFT code projects the states on free atoms' orbitals, made orthogonal by Löwdin's method, and our own script averages over energy, so counts and shares are approximate.", "A shell's centre is the mean energy of the middle 80% of its filled states, over all its element's atoms, and its marks are the means around their 10% and 90% points. Its count includes its share of the bonds, so a formally empty shell has one too.", "Energies are from the Fermi level, and states are counted down to −12 eV. A shell may have gaps between its marks, so its centre is a mean and needn't be a level. Weight in a distant band can pull a mark far out, and the centre too.", "Densities of states are of both spins, and are converged to about 5%, except beside narrow peaks and in dips. Those at the Fermi level are averaged over about 0.1 eV, so beside a steep edge they take in its tail.", "These states are calculated without spin–orbit coupling, which would split Au 5d."], "caution": "Some of these results are doubtful; see the notes after them.", "structure": {"cell": {"a": 6.286}, "sites": [["Pd", "4a", 0, 0, 0], ["Cu", "4b", 0.5, 0.5, 0.5], ["Au", "8c", 0.25, 0.25, 0.25]], "relaxed_in": "r²SCAN", "starting_structure": "a calculated one from the Alexandria database"}, "values": {"filled_shells": {"Pd 4d": {"electrons_per_atom": 9.5, "centre_eV": -2.46, "lower_mark_eV": -5.4, "upper_mark_eV": -1.0}, "Cu 3d": {"electrons_per_atom": 9.8, "centre_eV": -2.25, "lower_mark_eV": -4.1, "upper_mark_eV": -1.4}, "Au 5d": {"electrons_per_atom": 9.8, "centre_eV": -4.28, "lower_mark_eV": -5.8, "upper_mark_eV": -1.8}}, "states_at_the_fermi_level_per_eV_per_atom": 0.29, "mean_states_per_eV_per_atom_in_ranges_from_the_fermi_level": {"−1.5 to 0 eV": 1.0, "−0.3 to 0 eV": 0.3, "0 to 0.3 eV": 0.28, "0 to 1.5 eV": 0.28}, "shares_at_the_fermi_level_percent": {"Pd 4d": 26, "Au 5d": 14, "Cu 3d": 8, "the rest": 52}, "states_at_the_fermi_level_per_eV_per_atom_of_its_element": {"Pd 4d": 0.3, "Cu 3d": 0.098, "Au 5d": 0.079}}, "ground_state": {"method": "r²SCAN", "program": "our DFT code", "energy_above_hull_meV_per_atom": 47, "magnetic_order": "none"}, "notes_on_the_results": {"notes": ["Within 1.5 eV of the Fermi level the density of states, per eV and atom and averaged over about 0.1 eV, is highest (2.97) at −1.40 eV. It stays above half of that from −2.48 to −1.12 eV, which reaches beyond those 1.5 eV. Within 1.5 eV of the Fermi level it is lowest (0.26) at the upper end of that range.", "The rest of the states lies in shells that aren't named, such as most elements' outer s, or in no orbital, as between the atoms. At the Fermi level it is so large that the named shells are a poor description. Most metals' empty p shells aren't projected on, so their neighbours' counts and shares take in part of that weight.", "The remaining notes are on the crystal's structure and ground state.", "Another structure of this formula, one from Alexandria in space group P4/mmm, lies 33 meV per atom below the crystal."]}, "run_times": {"this_property": ["Our DFT code, r²SCAN single point with density of states (4 atoms, 10×10×10 k-mesh, 18×18×18 k-mesh for the density of states): 11 s on 4 vCPUs (AMD EPYC)."]}}